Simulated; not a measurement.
{"formula": "Ti3Sb", "space_group": "Pm-3n", "property": "dilute substitutional solute", "of": {"solute": "Bi"}, "method": {"name": "r²SCAN supercell, relaxed in a fixed cell and corrected for its strain", "program": "dft", "known_error": "In pure non-magnetic metals, plain r²SCAN missed 22 measured heats of solution by 0.13 eV on average and up to 0.5, 32 changes of volume by 0.6 Å³ and up to 3.8, with transition metals' the worst, and 18 bindings with a vacancy by 0.07 eV and up to 0.2, and all three heats at saturation were 0.3 to 0.7 eV too high; no compound was checked; no magnet was checked in this functional."}, "notes": ["One atom of Bi took the place of one of Sb or Ti in a ferromagnetic supercell of 64 atoms that repeats every 10.5 Å, and the atoms were relaxed in the fixed cell. Each of two unlike sites was calculated.", "The values leave out spin–orbit coupling.", "The remaining notes are on the crystal's structure and ground state.", "r²SCAN can give a metal moments that are too large, or that the real one lacks, and can choose the wrong order."], "caution": "The crystal's structure or ground state is in some doubt; see the notes after the results.", "values": {"replaces": "Sb", "heat_of_solution_from_its_element_eV": -0.72, "chemical_potential_of_the_replaced_atom_for_that_heat_from_its_element_eV": -1.78, "heat_of_solution_at_saturation_eV": 0.04, "change_of_volume_Å3_per_solute_atom": 3.4}, "structure": {"cell": {"a": 5.227}, "sites": [["Ti", "6c", 0.25, 0, 0.5], ["Sb", "2a", 0, 0, 0]], "relaxed_in": "r²SCAN", "starting_structure": "a measured one from the Crystallography Open Database"}, "ground_state": {"method": "r²SCAN", "program": "dft", "energy_above_hull_meV_per_atom": 0, "magnetic_order": "ferromagnetic"}, "notes_on_the_results": {"notes": ["Its heat of solution on Sb is −0.72 eV, counted from rhombohedral Bi (space group R-3m), so dissolving it gives off heat. That is for the growth of the host that favours the solute most, with a chemical potential, counted from the element at 0 K, of −1.78 eV for Sb, in equilibrium with elemental Ti. The heat would be 1.40 eV on Ti, in the growth that favours each. So those differences needn't be site preferences. The Bi prefers the site of Sb to that of Ti by 2.25 eV where the host is grown poorest in Sb, and the site of Sb to that of Ti by 1.76 eV where it is poorest in Ti. At saturation the heat on Sb is 0.04 eV, with chemical potentials, counted from the elements at 0 K, of −0.72 eV for Bi and −1.74 eV for Sb, in equilibrium with solid Ti₃Bi from our own calculations. That heat depends on how stable solid Ti₃Bi really is, for which only a predicted structure was used. The higher the heat at saturation, the less dissolves.", "With the Bi on Sb, relaxing moves the nearest atoms: 12 Ti by 0.03 Å outwards. The Bi stays on the site, and as nearest neighbours has 12 Ti at 2.95 Å. By the cell's stress and the host's bulk modulus, each atom of Bi would swell the crystal by 3.4 Å³, or 19% of a mean atom's volume. The Bi has next to no moment. It changes the crystal's net moment by −0.14 μB.", "On Ti the Bi would change the volume by +7.8 Å³, and has 10 Ti at 2.72 to 3.19 Å and 4 Sb at 3.13 Å.", "No site between the atoms was calculated. Each cell was relaxed again after the Bi had been pushed 0.3 Å off its place, so that no symmetry could hold it. That gained no more than 0.02 eV. A lower form may still have been missed. Zero-point motion and the entropy of vibrations are left out.", "The remaining notes are on the crystal's structure and ground state.", "Learned potentials relaxed some other structures of this formula and put them higher, and DFT didn't calculate them, so one may still be lower."]}, "run_times": {"this_property": ["Choice of a supercell: 3 s on 16 vCPUs (AMD EPYC).", "r²SCAN single point, 3 runs (8 atoms, 1,024 k-points, spin-polarised): 25 to 29 s each on 4 vCPUs (AMD EPYC), summing to 80 s.", "r²SCAN single point, 2 runs (64 atoms, 128 k-points, spin-polarised): 2.4 to 6.4 min each on 16 vCPUs (AMD EPYC).", "r²SCAN relaxation in a fixed cell, 6 runs (64 atoms, 3×3×3 k-mesh, spin-polarised): from 39 s (2 steps) to 7.5 min (5 steps) on 16 vCPUs (AMD EPYC), summing to 20 min.", "Together these used 7.6 vCPU-hours.", "Its runs, timed or not, include those on the perfect crystal, but not any shared ones behind its elements' energies and its competing phases."]}}